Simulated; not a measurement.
{"formula": "Ti2FePtSb2", "space_group": "I-42d", "property": "point defect", "of": {"defect": "Sb vacancy"}, "method": {"name": "r²SCAN supercell at one k-point, searched from several starting structures in PBEsol, corrected for its size, and set against HSE06's band edges", "program": "VASP 6.6.1, with our DFT code for the band edges and the permittivity, and pydefect 0.10.1 for the correction"}, "notes": ["Charges from +3 to −3 were calculated, in a supercell of 60 atoms whose images lie 11.3 Å apart. There, at one mean-value k-point, away from Γ, VASP relaxed 22 defect structures with PBEsol, and then, with r²SCAN, the best at each charge that the defect held. A relaxation stops, often at its first step in the second functional, once it is predicted to gain under 4 meV more in the first or 8 meV in the second, and that gain is counted. One that runs out of steps may have up to 50 meV left. The size correction (after Kumagai and Oba) uses a static permittivity of 32 to 34 by axis.", "This method has missed carriers that trap themselves on low-spin Co in its oxides, so it may miss one on Fe and Pt here, and a level near a band edge may in truth be deeper."], "caution": "Some of these results are doubtful; see the notes after them.", "structure": {"cell": {"a": 6.056, "c": 11.966}, "sites": [["Ti", "8d", 0.2374, 0.25, 0.125], ["Fe", "4a", 0, 0, 0], ["Pt", "4b", 0, 0, 0.5], ["Sb", "8d", 0.769, 0.25, 0.125]], "relaxed_in": "r²SCAN", "starting_structure": "a calculated one from the Open Quantum Materials Database"}, "values": {"host_band_gap_eV": 1.59, "stable_charges": null, "transition_levels": [{"charges": "+2/+1", "above_valence_band_eV": null, "below_conduction_band_eV": null}, {"charges": "+1/0", "above_valence_band_eV": null, "below_conduction_band_eV": null}, {"charges": "0/-1", "above_valence_band_eV": 0.69, "below_conduction_band_eV": 0.91}, {"charges": "-1/-2", "above_valence_band_eV": 0.79, "below_conduction_band_eV": 0.8}, {"charges": "-2/-3", "above_valence_band_eV": 1.03, "below_conduction_band_eV": 0.56}], "formation_energy_with_fermi_level_at_valence_band_top_eV": {"+2": 3.28, "+1": null, "0": 4.31, "-1": 5.0, "-2": 5.79, "-3": 6.82}, "formation_energy_with_fermi_level_in_mid_gap_eV": null, "growth_for_these_energies": {"favours_the_defect": "most", "chemical_potentials_from_elements_at_0_K_eV": {"Sb": -0.8}, "in_equilibrium_with": ["solid TiFe₂ (structure by analogy)", "solid Ti₅Pt₃ (structure by analogy)", "solid TiPt from the Materials Project"]}, "opposite_growth": {"chemical_potentials_from_elements_at_0_K_eV": {"Sb": 0.0}, "in_equilibrium_with": ["elemental Sb"], "adds_to_formation_energy_eV": 0.8}, "unpaired_electrons": {"+2": 1, "+1": 0, "0": 1, "-1": 2, "-2": 3, "-3": 2}, "capture_of_a_carrier": {"charge_before": -1, "captures": "electron", "zero_phonon_line_eV": 0.8, "relaxation_energy_eV": 0.12, "mean_phonon_energy_meV": null, "huang_rhys_factor": null, "classical_barrier_to_nonradiative_capture_eV": null, "emission_peak_if_radiative_eV": 0.68, "emission_width_at_300_K_eV": 0.19}}, "ground_state": {"method": "r²SCAN", "program": "our DFT code", "energy_above_hull_meV_per_atom": 0, "magnetic_order": "none"}, "notes_on_the_results": {"notes": ["Aligned by the mean electrostatic potential, HSE06's valence-band top lies 0.26 eV below r²SCAN's, and its conduction-band bottom 0.29 eV above r²SCAN's, whose gap is 1.05 eV with the supercell's settings. These values leave out spin–orbit coupling, which narrows the ground state's gap by 0.05 eV. Unless it is said below, a deep level stays put while those edges move, so its depth changes by that edge's shift.", "At a charge of 0, with one unpaired electron, its 2 nearest Fe (at first 2.55 Å away) move about 0.1 Å outwards, its 2 nearest Pt (at first 2.68 Å away) move about 0.1 Å inwards, and its 5 nearest Ti (at first 2.84 to 3.03 Å away) move by under 0.05 Å on average. At a charge of +2, with one unpaired electron and 54% of the atoms' spin on seven Fe and one Ti, its 2 nearest Fe (at first 2.55 Å away) move about 0.15 Å inwards, its 2 nearest Pt (at first 2.68 Å away) move about 0.1 Å inwards, and its 5 nearest Ti (at first 2.84 to 3.03 Å away) move about 0.05 Å outwards. At a charge of −1, with two unpaired electrons and 46% of the atoms' spin on two Fe and two Ti, its 2 nearest Fe (at first 2.55 Å away) move about 0.1 Å outwards, its 2 nearest Pt (at first 2.68 Å away) move about 0.1 Å inwards, and its 5 nearest Ti (at first 2.84 to 3.03 Å away) move about 0.05 Å inwards. At a charge of −2, with three unpaired electrons and 57% of the atoms' spin on two Fe and five Ti, its 2 nearest Fe (at first 2.55 Å away) move about 0.1 Å outwards, its 2 nearest Pt (at first 2.68 Å away) move about 0.05 Å inwards, and its 5 nearest Ti (at first 2.84 to 3.03 Å away) move about 0.1 Å inwards. At a charge of −3, with two unpaired electrons and 50% of the atoms' spin on two Fe and two Ti, its 2 nearest Fe (at first 2.55 Å away) move about 0.1 Å outwards, its 2 nearest Pt (at first 2.68 Å away) move about 0.05 Å inwards, and its 5 nearest Ti (at first 2.84 to 3.03 Å away) move about 0.1 Å inwards.", "At a charge of −1 the defect can capture an electron from the conduction-band bottom, which frees 0.80 eV. The atoms then move, by 1.8 amu^½ Å in mass-weighted distance, and give 0.12 eV to phonons, so the emission peaks at 0.68 eV. Of that relaxation, 0.05 eV is the correction for the cell's size, mostly for the ions' polarisation beyond it. The motion and its forces are only those within the cell. They relax too little within the cell for the phonons' energy to be told from noise, but by a classical estimate the band is 0.19 eV wide at half its height at 300 K. As it came, that energy is 23 meV, for a Huang–Rhys factor of 5.3, which is only for information. The two states' parabolas cross 0.94 eV up, which is the classical barrier to capture without light. Any error in HSE06's gap passes into these energies. With so little relaxation the barrier can't be told from noise either. In our tests in GaN, this method's emission peaks were 0.15 to 0.9 eV too low.", "The closed shell at a charge of +1 came out unstable beside a stable open one, from whose structure it wasn't started. So a lower form or spin of it may have been missed, and its energy and levels aren't settled. That charge may be the lowest in mid-gap, so the energy there isn't settled. A separate search, for the crystal's doping limits, found this defect lower, with a formation energy at the valence-band top of 8.03 eV at a charge of −4. So which charges are stable isn't settled, nor is any level or energy that this undercuts.", "These numbers aren't settled, and are only for information. The charges that came out stable are +2, 0, −1, −2 and −3. With the Fermi level at the valence-band top, the formation energy came out at 3.94 eV at a charge of +1. Counted from the valence-band top, the runs put the level (+2/0) at 0.52 eV. In mid-gap the formation energy came out at 4.20 eV.", "The charges −1 and −2 are stable by 0.12 eV at most, which is within this method's error, so they may not all be stable. Its structure at a charge of +1 isn't described here, and may differ by bonds that are broken or made. Each charge's spin was chosen at a k-point that splits degenerate levels, and in PBEsol unless another came close there, so a higher one may be the true one. HSE06 may make the gap of a non-magnetic compound of Fe far too wide, as it does pyrite's by over 1 eV, so levels may lie nearer one edge or both than is given. The edges' error also passes into the formation energies of charged states, and of those with a shallow or localised carrier.", "The remaining notes are on the crystal's structure and ground state.", "Without spin–orbit coupling, a narrow gap in r²SCAN of a compound of Sb, Te, Hg or Tl can be too wide as well as too narrow."], "on_the_method": {"known_error": "This sort of defect wasn't checked systematically, but donors' levels deeper than 0.1 eV were 0.4 eV from measured ones on average, and anion vacancies' 0.6 eV; formation energies were 0.5 eV off for Schottky and Frenkel pairs, nearly all in halides, and a like calculation of neutral oxygen vacancies was 0.8 eV off."}}, "run_times": {"this_property": ["Our DFT code, r²SCAN single point (12 atoms, 75 k-points): 9 s on 4 vCPUs (AMD EPYC).", "Our DFT code, HSE06 single point with band energies (12 atoms, 75 k-points, bands at 4 k-points): 1.8 min on 16 vCPUs (AMD EPYC).", "Our DFT code, r²SCAN single point with band energies (12 atoms, 5×5×5 k-mesh, bands at 4 k-points): 9 s on 4 vCPUs (AMD EPYC).", "Our DFT code, r²SCAN DFPT Γ-point phonons, permittivity and Born charges with their ground state (12 atoms, 5×5×5 k-mesh, further k-points of its own for the field's response): 55 s on 16 vCPUs (AMD EPYC).", "pydefect, finite-size charge corrections, 27 runs: 2 to 3 s each on 4 vCPUs (AMD EPYC), summing to 64 s.", "Its runs, timed or not, include those on the perfect crystal, and any on an element, but not those behind its hull of competing phases."]}}